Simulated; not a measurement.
{"formula": "BaCuVS3", "space_group": "Cmcm", "property": "relaxed structure and formation energy", "method": {"name": "r²SCAN", "program": "dft", "known_error": "On magnetic metals in our tests, it missed measured formation enthalpies by 0.08 eV per atom and volumes by 2% on average. Its competing phases and elements may have used any of our builds. Put on one zero, their energies agreed within 0.13 meV per atom in nine of ten, but about one magnetic run in fifty ended in another state."}, "notes": ["A learned potential took the relaxation's first steps, and DFT finished it. No distortion of lower symmetry was looked for, except any that an order of spins or orbitals brings, so the crystal may be unstable against one.", "The hull is built from a list of measured and predicted phases of these elements, in the same method. Most of those were relaxed by a learned potential and then loosely by DFT, which in a few left the potential's cell as it was.", "In our tests the cohesive energies of 22 transition metals missed by 0.4 eV per atom on average, and a compound carries its elements' errors in proportion.", "A label such as S1 counts that element's sites, in the structure's order.", "The formation energy is relative to bcc Ba, fcc Cu, bcc V and orthorhombic S₈.", "Our list of phases has no other structure of this formula, so none was compared.", "r²SCAN can give a metal moments that are too large, or that the real one lacks, and can choose the wrong order."], "caution": "Some of these results are doubtful; see the notes after them.", "structure": {"cell": {"a": 3.835, "b": 13.366, "c": 9.451}, "sites": [["Ba", "4c", 0, 0.2509, 0.25], ["Cu", "4c", 0, 0.5301, 0.25], ["V", "4a", 0, 0, 0], ["S", "4c", 0, 0.9372, 0.25], ["S", "8f", 0, 0.3784, 0.5479]], "relaxed_in": "r²SCAN", "before_relaxation": {"source": "a calculated one from the Alexandria database", "space_group": "Cmcm", "cell": {"a": 3.866, "b": 13.364, "c": 9.464}, "sites": [["Ba", "4c", 0, 0.2489, 0.25], ["Cu", "4c", 0, 0.5289, 0.25], ["V", "4a", 0, 0, 0], ["S", "4c", 0, 0.9356, 0.25], ["S", "8f", 0, 0.3801, 0.5468]]}}, "values": {"formation_energy_eV_per_atom": -1.407, "energy_above_hull_meV_per_atom": 21, "cohesive_energy_eV_per_atom": 4.65, "band_gap_eV": 0.0, "states_at_fermi_level_per_eV_per_atom": 0.08, "unenhanced_sommerfeld_coefficient_mJ_per_K2_per_mol_of_atoms": 0.19, "density_g_per_cm3": 4.77, "volume_Å3_per_atom": 20.18, "magnetic_order": "ferromagnetic", "kind_of_order_is_decided_in_this_method": false, "net_moment_μB_per_formula_unit": 2.0, "dimensions_of_bonding": 3, "is_polar": false, "nearest_neighbours_Å": {"Cu–S": 2.27, "V–S": 2.51, "Ba–S": 3.14}, "neighbours": {"Ba": "8 S (2 at 3.14, 4 at 3.21 and 2 at 3.29 Å)", "Cu": "4 S (2 at 2.27 and 2 at 2.28 Å) and 4 V at 3.07 Å [CuS₄ tetrahedron, angles 107 to 115°]", "V": "6 S (2 at 2.51 and 4 at 2.55 Å) and 4 Cu at 3.07 Å [VS₆ octahedron, angles 83 to 97°]", "S1": "2 Cu at 2.28 Å, 2 V at 2.51 Å and 2 Ba at 3.14 Å", "S2": "1 Cu at 2.27 Å, 2 V at 2.55 Å and 3 Ba (2 at 3.21 and 1 at 3.29 Å)"}, "shortest_distances_of_other_pairs_Å": {"Ba–Cu": 3.52, "Ba–Ba": 3.83, "Cu–Cu": 3.83, "V–V": 3.83}, "lowest_mixture_of_other_formulas": [{"formula": "BaS", "space_group": "Fm-3m", "share_of_atoms": 0.333, "formation_energy_eV_per_atom": -2.428, "structure_is_from": "the Materials Project"}, {"formula": "Cu3VS4", "space_group": "P-43m", "share_of_atoms": 0.333, "formation_energy_eV_per_atom": -0.718, "structure_is_from": "the Materials Project"}, {"formula": "V3S4", "space_group": "C2/m", "share_of_atoms": 0.292, "formation_energy_eV_per_atom": -1.304, "structure_is_from": "the Materials Project"}, {"formula": "Cu", "share_of_atoms": 0.042}], "energy_above_that_mixture_meV_per_atom": 21}, "notes_on_the_results": {"notes": ["The states at the Fermi level are averaged over about 0.1 eV. Its bands overlap so little that this average may be what gives it most of them, so they and the Sommerfeld coefficient are only rough.", "Through its 8 S, Ba shares faces with 2 Ba, edges with 4 Ba, 3 Cu and 6 V, and corners with 4 Cu and 4 V. Through its 4 S, Cu shares edges with 3 Ba and 4 V, and corners with 4 Ba and 2 Cu (Cu–S–Cu 114°). Through its 6 S, V shares edges with 6 Ba, 4 Cu and 2 V, and corners with 4 Ba and 2 V (V–S–V 141°).", "The magnetic order is undecided, since the lowest states are too close to rank with confidence.", "It has no gap, as the valence and conduction bands overlap, by at least 0.12 eV.", "Its bands, in r²SCAN, touch or overlap only slightly, and that functional can close a real gap."]}, "run_times": {"relaxation_and_ground_state": ["The learned potential PET-OMat, first guess at the structure, which DFT may not use (12 atoms): 9 s on 4 vCPUs (AMD EPYC).", "r²SCAN single point, 2 runs (12 atoms): 16 s (40 k-points, spin-polarised) and 18 s (240 k-points, light settings) on 4 vCPUs (AMD EPYC).", "r²SCAN single point, 14 runs (spin-polarised): from 7 s (12 atoms, 240 k-points, light settings) to 43 s (24 atoms, 120 k-points, light settings) on 16 vCPUs (AMD EPYC), summing to 5.2 min.", "r²SCAN relaxation (12 atoms, 160 k-points, spin-polarised, 6 steps): 20 s on 16 vCPUs (AMD EPYC).", "r²SCAN single point with band energies, 3 runs (12 atoms, 432 k-points, spin-polarised): from 22 s (bands at 11 k-points) to 33 s (bands at 168 k-points) on 16 vCPUs (AMD EPYC), summing to 78 s.", "Together these used 1.9 vCPU-hours."]}}